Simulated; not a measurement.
{"formula": "C16H17ClN2O3", "space_group": "P-1", "property": "spin–orbit splittings at the band edges", "method": {"name": "r²SCAN with spin–orbit coupling", "program": "dft", "known_error": "In our tests on 11 semiconductors with no atom heavier than tellurium, r²SCAN's split-off energies were typically 5% under the measured ones (in Carrier and Wei, arXiv:cond-mat/0403409), while its gaps are usually too narrow, and its spin splittings have had only one test against measurement (Sakano et al., arXiv:1205.3005)."}, "notes": ["The bands, and so the gap, were made self-consistent with spin–orbit coupling, with no atom moved.", "The crystal has an inversion, which with time reversal keeps every level twofold, so no band's spins are split.", "Coordinates of k are in the reciprocal axes of the conventional cell.", "The remaining notes are on the crystal's structure and ground state.", "In a crystal of molecules, the gap in r²SCAN+rVV10 was typically 35 to 45% narrower than by G₀W₀ in our tests."], "values": {"r²SCAN_gap_without_the_coupling_eV": 2.19, "r²SCAN_gap_with_the_coupling_eV": 2.19, "valence_top_at": "near k = (0.08, 0, −0.29)", "conduction_bottom_at": "zone-boundary point k = (0.5, 0.5, 0)", "valence_spin_splitting_meV": 0, "valence_spin_splitting_coefficient_α_eV_Å": 0, "conduction_spin_splitting_meV": 0, "conduction_spin_splitting_coefficient_α_eV_Å": 0}, "structure": {"cell": {"a": 7.117, "b": 8.1, "c": 12.804, "alpha": 87.96, "beta": 80.44, "gamma": 76.37}, "sites": [["C", "2i", 0.0243, 0.2381, 0.4732], ["C", "2i", 0.0302, 0.6164, 0.3574], ["C", "2i", 0.0485, 0.4575, 0.7251], ["C", "2i", 0.0724, 0.0821, 0.3083], ["C", "2i", 0.0962, 0.3056, 0.5541], ["C", "2i", 0.179, 0.7516, 0.5133], ["C", "2i", 0.2317, 0.6032, 0.3463], ["C", "2i", 0.2729, 0.1632, 0.0216], ["C", "2i", 0.3032, 0.6716, 0.4253], ["C", "2i", 0.314, 0.1576, 0.9117], ["C", "2i", 0.3219, 0.6544, 0.9139], ["C", "2i", 0.3571, 0.1391, 0.3794], ["C", "2i", 0.3931, 0.2267, 0.0761], ["C", "2i", 0.406, 0.7275, 0.0883], ["C", "2i", 0.4452, 0.7193, 0.9778], ["C", "2i", 0.4726, 0.2127, 0.8559], ["H", "2i", 0.0107, 0.978, 0.345], ["H", "2i", 0.0412, 0.8297, 0.7275], ["H", "2i", 0.0791, 0.5665, 0.9177], ["H", "2i", 0.1325, 0.5999, 0.0436], ["H", "2i", 0.1483, 0.1193, 0.0628], ["H", "2i", 0.1918, 0.0287, 0.2453], ["H", "2i", 0.2504, 0.3011, 0.5476], ["H", "2i", 0.2405, 0.8019, 0.5735], ["H", "2i", 0.272, 0.5415, 0.7511], ["H", "2i", 0.2825, 0.6856, 0.133], ["H", "2i", 0.3295, 0.5359, 0.2793], ["H", "2i", 0.3619, 0.2373, 0.1615], ["H", "2i", 0.401, 0.2582, 0.387], ["H", "2i", 0.4081, 0.052, 0.442], ["H", "2i", 0.4316, 0.0834, 0.3032], ["H", "2i", 0.4597, 0.6597, 0.4187], ["H", "2i", 0.5001, 0.2096, 0.7702], ["O", "2i", 0.047, 0.5007, 0.1862], ["O", "2i", 0.2283, 0.4761, 0.6961], ["O", "2i", 0.366, 0.6472, 0.8152], ["N", "2i", 0.1473, 0.1689, 0.3834], ["N", "2i", 0.1641, 0.6062, 0.9638], ["Cl", "2i", 0.1651, 0.078, 0.8423]], "relaxed_in": "r²SCAN+rVV10", "starting_structure": "a measured one from the Crystallography Open Database"}, "ground_state": {"method": "r²SCAN+rVV10", "program": "dft", "energy_above_hull_meV_per_atom": 191, "magnetic_order": "none"}, "notes_on_the_results": {"notes": ["Without the coupling, neither edge is a threefold level that lies clear of the other bands, so no split-off energy is given.", "The remaining notes are on the crystal's structure and ground state.", "Its volume ends 6% smaller than in the measured structure from which it began. The calculation leaves out thermal and zero-point expansion."]}, "run_times": {"this_property": ["r²SCAN single point, 2 runs (78 atoms): 11 s (18 k-points) and 28 s (60 k-points) on 16 vCPUs (Intel Xeon).", "r²SCAN single point with band energies, 3 runs (78 atoms, 18 k-points): from 13 s (bands at 15 k-points) to 38 s (bands at 65 k-points) on 16 vCPUs, summing to 76 s.", "r²SCAN+SOC single point with band energies (78 atoms, 18 k-points, with a search for the band edges over many further k-points): 34 s on 16 vCPUs (AMD EPYC).", "Together these used 40 vCPU-minutes."]}}